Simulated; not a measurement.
{"formula": "ScFeNi2C", "space_group": "P4/mmm", "property": "electric field gradients and quadrupole couplings", "method": {"name": "r²SCAN", "program": "our DFT code", "known_error": "In our tests on 74 crystals, none a known magnet or with a U, 83 quadrupole couplings lay typically 10% from the measured ones, but small ones can be far off, and in four salts with nearly degenerate d orbitals Fe's Mössbauer splittings were mostly 1.6 to 3 times too large."}, "notes": ["The gradients are for atoms at rest. Vzz is the tensor's principal value of largest size. A coupling is the size of eQVzz/h, for the isotope's tabulated quadrupole moment Q (Stone, IAEA, INDC(NDS)-0833, 2021).", "The gradient at Ni is less sure than the known error says. In our repeats of gradients over 0.3 × 10²¹ V/m² that passed our other checks, our DFT code's and VASP's sizes differed by over a quarter at 17 of 48 sites of Ni and 12 of 44 of Ir, against 4% of all others.", "The gradients are those of the magnetic state, whose order, uneven filling of the orbitals or slight distortion can give a site a gradient or an asymmetry that the structure's symmetry forbids. Where it makes a site's atoms differ, the largest is given. An NQR line leaves out the hyperfine field of that order, which would split it.", "The remaining notes are on the crystal's structure and ground state.", "r²SCAN puts the magnetic metals Cr, Fe and Co too low in energy beside many of their compounds, so one that has been made can seem unstable, most of all where that element is among its competing phases.", "r²SCAN can give a metal moments that are too large, or that the real one lacks, and can choose the wrong order."], "caution": "Some of these results are doubtful; see the notes after them.", "structure": {"cell": {"a": 3.86, "c": 3.847}, "sites": [["Sc", "1a", 0, 0, 0], ["Fe", "1c", 0.5, 0.5, 0], ["Ni", "2e", 0, 0.5, 0.5], ["C", "1d", 0.5, 0.5, 0.5]], "relaxed_in": "r²SCAN", "starting_structure": "a calculated one from the Alexandria database"}, "values": {"sites": {"Sc": {"Vzz_1e21_V_per_m2": 2.01, "asymmetry": 0.0, "Vzz_axis": "along c", "isotope": "45Sc", "quadrupole_coupling_size_MHz": 10.7, "highest_NQR_line_MHz": 2.29}, "Fe": {"Vzz_1e21_V_per_m2": -3.86, "asymmetry": 0.0}, "Ni": {"Vzz_1e21_V_per_m2": -1.58, "asymmetry": 0.57, "isotope": "61Ni", "quadrupole_coupling_size_MHz": 6.21, "highest_NQR_line_MHz": 3.27}, "C": {"Vzz_1e21_V_per_m2": -0.55, "asymmetry": 0.0}}}, "ground_state": {"method": "r²SCAN", "program": "our DFT code", "energy_above_hull_meV_per_atom": 138, "magnetic_order": "antiferromagnetic"}, "notes_on_the_results": {"notes": ["At Fe, Ni and C, a coarser mesh of k-points may change the gradient by up to a quarter, or by 0.04 × 10²¹ V/m² where it is small.", "The remaining notes are on the crystal's structure and ground state.", "Against the structure on which the magnetic orders were first compared, the lowest one's relaxation strains the crystal by up to 1.5%."]}, "run_times": {"this_property": ["Our DFT code, r²SCAN single point with electric field gradients, 2 runs (10 atoms, spin-polarised): 20 s (1,620 k-points) and 38 s (3,388 k-points) on 16 vCPUs (AMD EPYC)."]}}